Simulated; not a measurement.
{"step": "SiHCl3* → SiCl3* + H*", "covered_by": "Ni*, 9 in the cell, or 7.8 a nm²", "face": "NiSi(111)", "about": "Part of a network of reactions for the thermal atomic layer deposition of NiSi on itself. The slab was cut from the crystal at rev-vdW-DF2's lattice (a = 5.156, b = 3.364, c = 5.600 Å), and is 8.2 Å thick, with its lowest 57% of atoms held and Ni and Si outermost. In rev-vdW-DF2 it had the lowest surface energy, by only 1 to 3%, of 39 endings of 9 low-index faces that aren't polar, each in its smallest cell, at chemical potentials midway between those of the film's equilibria with its two neighbouring solids. In rev-vdW-DF2's tests of this slab with Cl, CO and an adatom, a finer k-mesh than the energies' moved an energy of adsorption by up to 0.01 eV (0.8%), a wider cell (where the site was the same) by 0.009 eV (0.7%), and more held layers by 0.03 eV (2.3%), where the percentages are of those energies' mean size.", "method": "Plane-wave PAW DFT in our DFT code. rev-vdW-DF2 made the structures and vibrations, from starts that learned potentials proposed, and r²SCAN+rVV10, optB88-vdW and RPBE are single points on those structures. optB88-vdW is close kin to rev-vdW-DF2, so their agreement shows little. RPBE has no dispersion, so it binds large fragments too weakly, to the slab and to each other. A star marks what is adsorbed. Energies are electronic, with no zero-point energy unless they say so. PET-MAD ran with D3 dispersion. The slab is Ni42Si48, with its lowest 51 atoms held, in a cell of 1.16 nm² by 25 Å, with a dipole correction. Its k-mesh is 2×2 shifted for structures and 3×3 shifted for energies, which are extrapolated from a Gaussian smearing of 0.2 eV. Each energy had a search for lower electronic states. rev-vdW-DF2's also tested for a magnet, and the other methods have spin only where it found one. But r²SCAN+rVV10, which favours magnets, was tried with spin on this layer in any case. In a bond or a structure the slab's atoms are marked (s) and the layer's (l), and z is from the slab's highest atom under the layer alone. Atoms count as bonded within 1.22 times the sum of their covalent radii plus 0.1 Å, and hollows of different stacking aren't told apart. Wavenumbers are with the slab held still, so by the reduced mass the stretch of a bond to one of its atoms is too low, by up to about half where that atom is much the lighter. The layer is held still too, so the stretch of a heavy atom's bond to one of its light atoms can be several times too low. The layer serves as the surface. Its atoms stay near their places in the lowest arrangement found in which all touch the slab, and none of the slab's moves by over about 1.8 Å. Each energy is taken against that layer alone. Whatever the equation names is added to the whole layer. Whether such a layer would form, or last at a process's temperature, isn't tested here. Each reactant and product is at its lowest found, in a cell of its own with the whole layer.", "the_layer_alone_in_rev-vdW-DF2": {"copies_by_their_bonds": {"Ni to 1 Ni and 3 Si": 6, "Ni to 2 Ni and 3 Si": 3}, "contacts_of_bonding_length_between_copies": {"Ni–Ni": 9}}, "search": "The learned potential PET-MAD began 18 scans and 40 guesses with the bonds half made, and refined the lowest. DFT tried 2 of its lowest paths, and a lower one may exist. Moves between sites are taken to be faster than the step.", "known_errors": ["Against 15 barriers of small molecules on Ru, Rh, Ir and NiAl, derived from measurements (three are those of functionals that match molecular beams, one of them RPBE), the mean absolute error was 0.41 eV (46% of the mean size) in rev-vdW-DF2, 0.50 (55%) in r²SCAN+rVV10, 0.35 (39%) in optB88-vdW and 0.16 (18%) in RPBE. On average rev-vdW-DF2 put the 7 from the gas 0.56 eV (77%) too low, the 5 splittings on the surface 0.29 eV (31%) too low and the 3 recombinations 0.28 eV (22%) too high. In rev-vdW-DF2, 29 differences between them of over 0.2 eV (0.87 on average) were 58% off, and 86% had the right sign. So rev-vdW-DF2 missed our pass mark (0.2 eV and 25%, with differences under 50% off and 85% right in sign). RPBE met it. Trends between faces are barely tested. No measured case had a halogen, a precursor or a large ligand, or was on Mo or a silicide.", "That check is of clean faces. Among spectators only two values were checked, water's binding among O on Ru and CO's barrier to burning among O on Rh (with 0.44 of a layer, against the measured 0.5), and the mean absolute error was 0.18 eV (20% of the mean size) in rev-vdW-DF2, 0.33 (37%) in r²SCAN+rVV10, 0.18 (21%) in optB88-vdW and 0.27 (30%) in RPBE. These are too few for a pass.", "A lower arrangement may exist. A fragment that is no step's reactant has seldom had such a start.", "Of 161 random states and tops on covered faces, a search twice as long from another seed found one lower by over 0.1 eV for 29 (18%), by 1.12 eV at most, and only a higher one for 25. It found one for 1 of the 2 that had none.", "In 14 random cases with no spin in the narrower cells, VASP's r²SCAN+rVV10 gave the saddles' heights over their two ends within 0.008 eV of this program's on average (1.0% of their mean size), and 0.04 eV at worst."], "outcome": "On the lowest proposed path DFT found no saddle, and its start relaxed straight to the products. The top is no stationary point: DFT relaxed it with its reacting coordinates held where PET-MAD's path was highest, and with springs on any other bond within the adsorbate that was about to part.", "top_above_the_reactants_eV": {"covered": {"rev-vdW-DF2": 0.11, "r²SCAN+rVV10": 0.1, "optB88-vdW": 0.14, "RPBE": 0.16, "range": "0.06 eV, 47% of their mean size (0.04 eV without RPBE)"}, "clean": {"rev-vdW-DF2": 0.3, "r²SCAN+rVV10": 0.28, "optB88-vdW": 0.36, "RPBE": 0.51}}, "top_above_the_free_molecule_eV": {"covered": {"rev-vdW-DF2": -1.49, "r²SCAN+rVV10": -1.83, "optB88-vdW": -1.43, "RPBE": -0.44, "range": "1.39 eV, 107% of their mean size (0.40 eV without RPBE)", "signs": "agree"}, "clean": {"rev-vdW-DF2": -0.11, "r²SCAN+rVV10": -0.15, "optB88-vdW": -0.13, "RPBE": 0.72}}, "rates": {"about": "By transition-state theory, at kT/h over the highest in free energy of the top and the two sides, with no tunnelling, diffusion or count of equivalent paths. Where two fragments meet, a constant is per site, and is to be multiplied by both coverages. The adsorbate's atoms vibrate harmonically on a rigid slab, with imaginary modes and those under 50 cm⁻¹ raised to that, which understates the entropy of what is loosely bound. They leave out the layer's own vibrations and the entropy of its arrangements. The products apart have no energy here, so no rise to them is counted.", "°C": [200, 300, 400], "forward": {"rev-vdW-DF2_zero_point_change_to_the_top_eV": -0.03, "rev-vdW-DF2_prefactor_over_the_top_at_300_°C_per_s": "1.8e+12", "log10_rate_constant_per_s": {"rev-vdW-DF2": [11.4, 11.6, 11.7], "r²SCAN+rVV10": [11.5, 11.7, 11.8], "optB88-vdW": [11.1, 11.3, 11.5], "RPBE": [10.8, 11.1, 11.3], "range": [0.7, 0.6, 0.5], "range_without_RPBE": [0.4, 0.4, 0.3]}}, "from_the_gas": {"about": "Of an ideal gas that is trapped at every collision, and then either leaves or takes this step, on 15 sites a nm².", "collisions_per_site_and_s_at_10_Pa": [6900.0, 6300.0, 5800.0], "log10_chance_per_collision": {"rev-vdW-DF2": [0.0, 0.0, 0.0], "r²SCAN+rVV10": [0.0, 0.0, 0.0], "optB88-vdW": [0.0, 0.0, 0.0], "RPBE": [-0.2, -0.6, -1.0], "range": [0.2, 0.6, 1.0], "range_without_RPBE": [0.0, 0.0, 0.0]}}}, "in_rev-vdW-DF2": {"apart": {"SiHCl3*": "Cl to 1 Ni (×2); Si to 2 Ni; H to 1 Ni", "H*": "H to 2 Ni"}, "along_the_path": {"top": {"eV_against_the_top_on_the_structures_mesh": 0.0, "parting_Si2–H3_Å": 1.84, "bonded": "Cl to 1 Ni (×2); Si to 2 Ni; H to 1 Ni"}, "after": {"eV_against_the_top_on_the_structures_mesh": -0.53, "parting_Si2–H3_Å": 2.77, "bonded": "Cl to 1 Ni (×2); Si to 2 Ni; H to 2 Ni"}}, "at_the_top": {"bonds_to_the_slab_Å": {"Cl1–Ni(l)": [2.39], "Si2–Ni(l)": [2.2, 2.38], "H3–Ni(l)": [1.55], "Cl5–Ni(l)": [2.34]}, "own_bonds_Å": {"Cl1–Si2": 2.22, "Si2–H3": 1.84, "Si2–Cl4": 2.07, "Si2–Cl5": 2.23}, "bader_charge_e": -0.3, "bader_charges_e": {"Cl1": -0.64, "Si2": 1.97, "H3": -0.28, "Cl4": -0.72, "Cl5": -0.62}, "work_function_eV": {"the_layer_alone": 4.85, "with_it": 5.18}, "wavenumbers_cm-1": "27 46 63 106 141 152 179 192 220 253 353 362 541 640 1706", "structure_Å": "Cl1 0.00 0.00 2.68; Si2 0.17 -2.21 2.72; H3 -1.36 -3.01 2.07; Cl4 -0.50 -2.61 4.64; Cl5 2.35 -2.34 3.13; Ni(l) 0.92 0.43 0.52; Ni(l) -0.43 -3.20 0.84; Ni(l) 1.70 -1.90 0.93"}}, "notes": ["SiHCl3* is bound differently on the clean face (no bond to the slab), so the two faces' values are of unlike states.", "The two faces' tops are bound in unlike ways, so their difference includes a change of path."], "doubts": ["Some of these results are doubtful; see the notes after them."], "notes_on_the_results": {"doubts": ["In rev-vdW-DF2 2 of 4 starts of SiHCl3* didn't stay as they were. The lowest of those became SiCl2* + Cl* + H*, 0.98 eV below the given state, which may be short-lived.", "On PET-MAD 43 of 112 starts of SiHCl3* broke up, so it may split as it lands. Its state is only the lowest that stayed whole."]}, "run_times": ["a search for a fragment's layers with the learned potential PET-MAD (117 atoms): 2,787 s on 16 vCPUs (AMD EPYC).", "anneals by molecular dynamics, and relaxations with a learned potential, and not DFT (99 atoms): 106 s on one shared H100.", "relaxations with a learned potential, and not DFT (99 atoms): 1 s on one shared H100.", "rev-vdW-DF2 relaxation of a slab in our DFT code, 5 runs (99 atoms): 53 to 168 s each on 16 vCPUs (AMD EPYC).", "rev-vdW-DF2 single point on a slab in our DFT code, with a search for lower electronic states, 3 runs (99 to 104 atoms): 52 to 399 s each on 16 vCPUs (AMD EPYC, Intel Xeon).", "a search for a fragment's poses with the learned potential PET-MAD (104 atoms): 847 s on 16 vCPUs (AMD EPYC).", "a search for a step's saddles with the learned potential PET-MAD (104 atoms): 1,265 s on 16 vCPUs (AMD EPYC).", "rev-vdW-DF2 search for a saddle and its ends in our DFT code, with the learned potential PET-MAD choosing the steps (104 atoms): 1,667 s on 16 vCPUs (Intel Xeon).", "r²SCAN+rVV10 single point on a slab in our DFT code, with a search for lower electronic states, 3 runs (99 to 104 atoms): 136 to 349 s each on 16 vCPUs (AMD EPYC).", "optB88-vdW single point on a slab in our DFT code, with a search for lower electronic states, 2 runs (99 to 104 atoms): 61 to 174 s each on 16 vCPUs (AMD EPYC, Intel Xeon).", "RPBE single point on a slab in our DFT code, with a search for lower electronic states, 2 runs (99 to 104 atoms): 71 to 165 s each on 16 vCPUs (AMD EPYC, Intel Xeon).", "r²SCAN+rVV10 single point on a slab in our DFT code, with a search for lower electronic states (104 atoms): 713 s on 32 vCPUs (Intel Xeon).", "rev-vdW-DF2 force constants of an adsorbate by finite differences in our DFT code (104 atoms): 468 s on 16 vCPUs (AMD EPYC)."]}